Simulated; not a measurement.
{"formula": "Cr3Te4", "space_group": "C2/m", "property": "magnetocrystalline anisotropy and orbital moments", "method": {"name": "r²SCAN with spin–orbit coupling, in the projected form, by second variation, summed by tetrahedra, without the spins' canting", "program": "dft", "known_error": "On 20 ferromagnetic metals in our tests, given their measured structures and orders, it had the measured easy direction for 16 and the anisotropy constant within a factor of two for 10, but another order can reverse its sign. r²SCAN has no unique form for spins that can tilt. On 60 random magnets with small cells, in the DFT code but with smearing, older PAW data and coarser k-meshes, the spin–orbit part in its multicollinear form, which we trust less, differed from the projected form's by a median of 21%, and had the other sign for 6."}, "notes": ["The anisotropy field is 2K/M, the magnetic hardness is √(K/μ₀M²), and the bound on the energy product is for a coercivity as large as that field.", "The anisotropy is for 0 K, and includes the dipolar energy. We haven't tested the orbital moments against measurements.", "An element's sites are numbered as they come in the structure.", "The remaining notes are on the crystal's structure and ground state.", "r²SCAN+rVV10 can give a metal moments that are too large, or that the real one lacks, and can choose the wrong order.", "r²SCAN's large moments on Cr made several metals' volumes over 5% too large in our tests."], "structure": {"cell": {"a": 14.121, "b": 3.978, "c": 6.935, "beta": 118.01}, "sites": [["Cr", "2a", 0, 0, 0], ["Cr", "4i", 0.2591, 0, 0.2777], ["Te", "4i", 0.1209, 0, 0.4532], ["Te", "4i", 0.367, 0, 0.0268]], "relaxed_in": "r²SCAN+rVV10", "starting_structure": "a calculated one from the Materials Project"}, "values": {"anisotropy_constant_MJ_per_m3": 0.51, "anisotropy_energy_meV_per_magnetic_atom": 0.18, "easy_axis": "[−0.14 0 1]", "hard_axis": "[0.73 0 1]", "direction_is_clear_of_the_k_point_error": true, "anisotropy_field_T": 1.9, "magnetic_hardness_parameter": 1.18, "bound_on_the_energy_product_kJ_per_m3": 91, "spin_magnetisation_T": 0.68, "orbital_moments_μB": {"spins along [−0.14 0 1]": {"Cr1": 0.028, "Cr2": 0.022, "Te1": 0.033, "Te2": 0.029}, "spins along b": {"Cr1": 0.027, "Cr2": 0.019, "Te1": 0.031, "Te2": 0.031}}}, "measured": ["Measured: saturation moment per atom 0.857 μB (approximate, printed per Cr atom)."], "ground_state": {"method": "r²SCAN+rVV10", "program": "dft", "energy_above_hull_meV_per_atom": 0, "magnetic_order": "ferromagnetic"}, "notes_on_the_results": {"notes": ["Spin–orbit coupling is added to the collinear state by second variation. In r²SCAN the spin moments within atomic spheres are Cr1 3.53, Cr2 3.35, Te1 −0.20, Te2 −0.18 μB.", "The easiest direction is [−0.14 0 1]. Spins along b cost 0.182 meV per magnetic atom more, and along [0.73 0 1], the hardest, 0.270. The barrier between the first two is K = 0.51 MJ/m³, to within about 0.06 from the k-points and how they are summed.", "In meV per magnetic atom, the energy along b less that along [−0.14 0 1] is made of +0.178 from spin–orbit coupling in second variation with smearing, +0.013 from removing the smearing and −0.009 from the dipolar fields between the atoms (without a sample's shape). Half the change in each element's spin–orbit energy is Cr +0.027, Te +0.099. That splits what two elements cause together equally between them, and would add up to the first part if second order were exact.", "Orbital moments are means over a site's atoms, projected on orthogonalised (Löwdin) atomic orbitals, in second variation, and positive where parallel to the atom's spin.", "The dipolar part is summed over the spin density of the run without spin–orbit coupling. It leaves out each atom's field on itself, taking an atom to be all the points that lie nearest to it.", "In its projected form, r²SCAN sees the spin density only along the direction that is being tested, so a tilt of the spins away from that direction has no exchange field. Symmetry lets the spins cant when they lie along some of these directions. The projected form leaves out the energy of that canting, which can exceed the whole anisotropy, and reverse its sign.", "The finest k-mesh has 6,480 points. The directions' energies are summed on it by tetrahedra, which have no smearing but converge more slowly with the k-mesh. The density, the spin and orbital moments and the elements' shares have a Gaussian smearing of 0.1 eV. The PAW data and the cutoff, of 528 eV, are the defaults of the DFT code."]}, "run_times": {"this_property": ["r²SCAN single point (7 atoms, 240 k-points, spin-polarised): 30 s on 8 vCPUs (Intel Xeon).", "NumPy and SciPy, dipolar sum over the spin density: 4 s on 8 vCPUs (Intel Xeon).", "r²SCAN single point with force-theorem magnetic anisotropy, continued from the converged state, 2 runs (7 atoms, 240 k-points, spin-polarised): 6.5 min (1,920-point k-mesh for the non-self-consistent bands) and 12 min (6,480-point k-mesh for the non-self-consistent bands) on 8 vCPUs (Intel Xeon).", "Together these used 2.6 vCPU-hours."]}}